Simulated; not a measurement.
{"material": "amorphous Si₉₅B₅ oxynitride with 95% N", "nominal_atomic_percent": {"B": 2.14, "N": 54.38, "O": 2.86, "Si": 40.62}, "how_its_cells_were_made": "The learned potential PET-MAD-S 1.6 cooled 6 melts of about 102 atoms (starting temperature 3700 to 4400 K) at 100 to 340 K/ps, with its pressure corrected to DFT's, to 45% of their starting temperature, and then to 300 K in a few ps. VASP, in r²SCAN+rVV10 without spin, then relaxed each glass's atoms and volume at 0 K. Springs kept the hot anions from pairing. So fast a quench leaves more disorder than a real glass has, and the composition may really crystallise or unmix.", "cell": "Number 3 of 6. One cell's values scatter about the glass's.", "atoms_in_the_cell": {"B": 2, "N": 56, "O": 3, "Si": 42}, "structure": {"method": "A learned potential's quench, last relaxed in r²SCAN+rVV10 by our DFT code.", "cubic_cell_side_angstrom": 10.449, "positions_angstrom": {"B": [[4.68, 2.16, 7.51], [0.45, 6.58, 10.16]], "N": [[10.0, 1.15, 6.12], [9.49, 1.69, 8.76], [2.37, 8.69, 4.1], [5.28, 8.68, 2.55], [3.35, 7.21, 6.89], [6.45, 0.99, 2.45], [9.92, 7.37, 0.69], [7.86, 9.38, 6.78], [1.24, 3.4, 2.62], [2.53, 5.66, 4.27], [7.74, 4.58, 9.16], [5.37, 2.98, 8.49], [7.72, 5.0, 4.57], [2.27, 0.46, 6.4], [2.01, 5.23, 7.35], [1.66, 3.1, 5.51], [3.12, 2.16, 0.39], [7.03, 10.18, 4.35], [5.82, 7.66, 8.23], [5.34, 0.77, 0.19], [7.31, 8.95, 0.9], [3.95, 4.87, 1.52], [1.47, 2.54, 8.46], [9.78, 5.26, 2.57], [1.33, 5.58, 0.61], [5.38, 3.14, 0.8], [0.62, 1.37, 0.9], [6.23, 7.47, 5.58], [6.53, 2.55, 4.35], [5.02, 9.49, 6.31], [7.13, 10.15, 9.07], [7.37, 4.41, 1.61], [2.87, 10.1, 1.7], [7.83, 1.97, 0.18], [4.59, 1.95, 6.09], [5.93, 6.5, 0.68], [7.95, 6.98, 2.71], [4.22, 0.41, 4.1], [10.37, 9.02, 7.52], [9.16, 1.8, 3.2], [3.93, 1.22, 8.32], [1.32, 0.87, 3.75], [9.63, 9.79, 10.03], [3.74, 3.04, 3.43], [9.71, 8.88, 5.1], [1.8, 10.42, 9.37], [9.96, 3.62, 0.32], [3.04, 7.34, 1.73], [0.82, 7.04, 5.73], [1.32, 7.57, 9.31], [7.7, 2.75, 6.86], [3.68, 6.24, 9.57], [8.66, 6.46, 6.88], [4.67, 8.74, 10.32], [6.34, 4.81, 6.61], [8.22, 7.57, 9.16]], "O": [[10.09, 3.76, 7.07], [0.56, 7.49, 3.11], [10.15, 5.79, 9.19]], "Si": [[0.74, 8.31, 4.59], [0.25, 2.34, 9.84], [4.55, 2.02, 9.77], [4.92, 7.82, 6.75], [5.1, 7.19, 9.73], [7.25, 6.1, 5.87], [6.64, 9.19, 5.63], [5.71, 10.16, 3.27], [7.12, 3.66, 5.49], [8.76, 8.43, 0.06], [2.51, 6.63, 8.37], [6.64, 7.71, 1.83], [7.3, 8.65, 8.23], [2.37, 7.12, 3.24], [1.15, 1.4, 5.41], [8.12, 5.21, 2.94], [2.26, 6.2, 5.95], [0.28, 1.82, 2.59], [9.91, 7.62, 6.54], [6.06, 9.77, 10.34], [0.41, 4.46, 1.53], [8.26, 3.68, 0.2], [5.7, 4.83, 1.12], [9.65, 6.91, 2.25], [3.98, 0.32, 5.97], [9.29, 2.34, 7.19], [6.39, 1.77, 1.01], [2.25, 3.84, 4.0], [2.29, 1.02, 8.1], [6.76, 3.81, 7.95], [8.5, 0.64, 9.65], [9.46, 9.97, 6.39], [2.14, 0.7, 0.5], [2.63, 10.28, 3.39], [7.64, 1.33, 3.64], [1.27, 3.72, 7.17], [2.97, 5.96, 0.69], [8.67, 6.02, 8.62], [0.59, 9.18, 9.09], [3.93, 8.76, 1.4], [4.85, 2.19, 4.42], [3.77, 3.17, 1.64]]}}, "density": {"method": "The volume that VASP's r²SCAN+rVV10 gave after the learned potential's quench.", "known_error": "It was 4% from the measured density (root mean square) in 45 oxide glasses and dense films.", "g_per_cm3": 2.96}, "thermal_conductivity": {"method": "Calculated by the harmonic theory of Allen and Feldman, in r²SCAN+rVV10 without spin, by our plane-wave PAW DFT code. That relaxed the cell's atoms again at its volume, to 0.003 eV/Å, and found its force constants by perturbation theory, at 500 eV and Γ. They were interpolated to 4×4×4 wavevectors, with the long-ranged forces of the Born charges. A mode's diffusivity sums its couplings to the others by the heat flux, and we gave that sum's delta function a Gaussian's standard deviation of 1.9 meV, which is four spacings of the lower half of the modes. The modes have Bose–Einstein statistics, and the structure is frozen at every temperature. Anharmonicity, the long free paths of sound waves, any electrons' heat and a film's interfaces are left out.", "known_error": "It usually reads low, and it failed its check on films. For about 55 bulk oxide glasses at room temperature, it gave a median 0.8 of the measured value, and 0.65 to 1.1 for eight in ten. About a quarter of those were measured as diffusivities, which we multiplied by our own heat capacities. For 19 oxide and nitride films the median was 0.8 too, but that range was 0.5 to 1.6, and it predicted the changes between one laboratory's films no better than assuming none. In–Zn and In–Ga–Zn oxides read 0.45 to 0.75, and no oxide of Hf or Zr could be checked. Other temperatures are nearly unchecked, and the cold values can be much lower still, as Si₃N₄'s was at 100 K.", "cautions": ["Some of these results are doubtful; see the notes after them."], "at_300_k_w_per_m_k": 1.46, "along_x_y_and_z_at_300_k_w_per_m_k": [1.43, 1.39, 1.55], "by_temperature_w_per_m_k": {"100 K": 0.512, "150 K": 0.846, "200 K": 1.11, "250 K": 1.31, "300 K": 1.46, "400 K": 1.66, "500 K": 1.79, "600 K": 1.87}, "notes_on_the_results": {"cautions": ["In this cell, halving or doubling the Gaussian changes the value at 100 K by 21%."]}}, "dielectric_response": {"method": "Perturbation theory in r²SCAN+rVV10 by our DFT code, on a shifted 2×2×2 mesh, with the ions' part from the harmonic modes at Γ. One soft mode can dominate that part in a cell.", "known_error": "These weren't themselves checked against measurements. In 356 oxide cells both constants were a median 2% above those of a method in VASP, whose static constant erred by about 25% against measured oxides. That one was 1.6 to 1.8 times too high for five of nine films with much La or Zr, and only 0.4 to 0.6 of the four highest measured constants, those of Nb₂O₅, SrTa₂O₆, LaLuO₃ and a bismuth borate.", "electronic_dielectric_constant": 4.0, "static_dielectric_constant": 7.77, "mean_born_charges_e": {"B": 2.16, "N": -2.42, "O": -2.02, "Si": 3.27}}, "notes_on_the_results": {"remarks": ["1 of the 6 melts showed Bragg peaks at first, and ended amorphous only when cooled again, faster."]}, "run_times": ["r²SCAN+rVV10 relaxation, perturbation theory with a field and Allen–Feldman sums in our DFT code (103 atoms): 319 s on 16 vCPUs (AMD EPYC)."]}